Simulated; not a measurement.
{"series": "Core levels after adsorption of aniline on the close-packed faces of bare metals", "what_changes": "the metal", "about": "These values are gathered from the members' own records, and the series may have further members that aren't given here. A pair of members is compared in the methods that have both. The methods disagree on it if two put it in opposite orders, each by more than any stated margin, and it's otherwise too close to tell if one is within that margin. Signs are counted likewise. A percentage is null where the mean size is within the margin. Agreement between methods doesn't show that they're right.", "quantities": [{"quantity": "N 1s binding energy from the Fermi level, in eV", "methods_and_checks": ["Plane-wave PAW DFT in VASP 6.6.1, as the difference of total energies with and without a core hole, corrected on a surface for the hole's periodic images. Each functional takes the same structure, which r²SCAN+rVV10 in our DFT code relaxed, mostly from a learned potential's proposal. Each element's binding energies are tied to one measured line, so the functionals' agreement on their size shows little, and it's their changes between members that test them. The runs have a frozen core, and on our test molecules r²SCAN's 2p shifts of Al, Si, P and S were on average 6 to 7% larger than all-electron PySCF's, by up to 0.6 eV, and some metals' were off by as large a share or more. A small shift whose initial- and final-state parts nearly cancel can be off by a larger one. A member with unlike atoms of an element gives the sort that its note names. Unless the quantity names an element, that atom can be of another element from one member to the next, as the one that binds comes first. Outside metals each face has its own zero, its vacuum level, so a change of binding energy between faces includes that of their potentials, and spectra wouldn't show it as it stands. Members can differ in their site and coverage, and their own records have the known errors."], "members": [{"member": "bare Al(111)", "note": "1s of N in aniline, bonded to 2 H and C, and to Al of the surface; its sort is unchecked against measurements", "r²SCAN": 400.88, "RPBE": 400.77, "PBEsol": 400.79}, {"member": "bare Co(0001)", "note": "1s of N in aniline, bonded to 2 H and C, and to Co of the surface; its sort is unchecked against measurements", "r²SCAN": 400.42, "RPBE": 400.37, "PBEsol": 400.38}, {"member": "bare Cu(111)", "note": "1s of N in aniline, bonded to 2 H and C, and to Cu of the surface; its sort is unchecked against measurements", "r²SCAN": 400.25, "RPBE": 400.2, "PBEsol": 400.17}, {"member": "bare Mo(110)", "note": "1s of N in aniline, bonded to 2 H and C, and to Mo of the surface; its sort is unchecked against measurements", "r²SCAN": 400.53, "RPBE": 400.48, "PBEsol": 400.52}, {"member": "bare Ru(0001)", "note": "1s of N in aniline, bonded to 2 H and C, and to Ru of the surface; its sort is unchecked against measurements", "r²SCAN": 400.55, "RPBE": 400.5, "PBEsol": 400.53}, {"member": "bare Rh(111)", "note": "1s of N in aniline, bonded to 2 H and C, and to Rh of the surface; its sort is unchecked against measurements", "r²SCAN": 400.29, "RPBE": 400.26, "PBEsol": 400.27}, {"member": "bare Pd(111)", "note": "1s of N in aniline, bonded to 2 H and C; its sort is unchecked against measurements", "r²SCAN": 399.12, "RPBE": 399.08, "PBEsol": 399.02}, {"member": "bare Ta(110)", "note": "1s of N in aniline, bonded to 2 H and C, and to Ta of the surface; its sort is unchecked against measurements", "r²SCAN": 400.8, "RPBE": 400.74, "PBEsol": 400.78}, {"member": "bare W(110)", "note": "1s of N in aniline, bonded to 2 H and C, and to W of the surface; its sort is unchecked against measurements", "r²SCAN": 400.54, "RPBE": 400.51, "PBEsol": 400.55}, {"member": "bare Ir(111)", "note": "1s of N in aniline, bonded to 2 H and C, and to Ir of the surface; its sort is unchecked against measurements", "r²SCAN": 400.32, "RPBE": 400.32, "PBEsol": 400.35}, {"member": "bare Pt(111)", "note": "1s of N in aniline, bonded to 2 H and C; its sort is unchecked against measurements", "r²SCAN": 399.33, "RPBE": 399.3, "PBEsol": 399.27}], "agreement": {"margin": 0.1, "all methods": {"on_each_member's_sign": {"agree": 11, "disagree": 0}, "on_each_pair's_order": {"agree": 47, "disagree": 0, "too_close_to_tell": 8}}, "RPBE against r²SCAN": {"on_each_member's_sign": {"agree": 11, "disagree": 0}, "on_each_pair's_order": {"agree": 47, "disagree": 0, "too_close_to_tell": 8}, "mean_difference": -0.0455, "mean_absolute_difference_as_percent_of_the_mean_size": 0.0, "mean_absolute_difference_in_changes_between_members_as_percent_of_their_mean_size": 4.8}, "PBEsol against r²SCAN": {"on_each_member's_sign": {"agree": 11, "disagree": 0}, "on_each_pair's_order": {"agree": 47, "disagree": 0, "too_close_to_tell": 8}, "mean_difference": -0.0364, "mean_absolute_difference_as_percent_of_the_mean_size": 0.0, "mean_absolute_difference_in_changes_between_members_as_percent_of_their_mean_size": 8.3}}}, {"quantity": "shift from free aniline's N bonded to 2 H and C, in eV", "methods_and_checks": ["Plane-wave PAW DFT in VASP 6.6.1, as the difference of total energies with and without a core hole, corrected on a surface for the hole's periodic images. Each functional takes the same structure, which r²SCAN+rVV10 in our DFT code relaxed, mostly from a learned potential's proposal. Each element's binding energies are tied to one measured line, so the functionals' agreement on their size shows little, and it's their changes between members that test them. The runs have a frozen core, and on our test molecules r²SCAN's 2p shifts of Al, Si, P and S were on average 6 to 7% larger than all-electron PySCF's, by up to 0.6 eV, and some metals' were off by as large a share or more. A small shift whose initial- and final-state parts nearly cancel can be off by a larger one. A member with unlike atoms of an element gives the sort that its note names. Unless the quantity names an element, that atom can be of another element from one member to the next, as the one that binds comes first. Outside metals each face has its own zero, its vacuum level, so a change of binding energy between faces includes that of their potentials, and spectra wouldn't show it as it stands. Members can differ in their site and coverage, and their own records have the known errors."], "members": [{"member": "bare Al(111)", "note": "1s of N in aniline, bonded to 2 H and C, and to Al of the surface; counted from free aniline's N bonded to 2 H and C; its sort is unchecked against measurements", "r²SCAN": -0.34, "RPBE": -0.47, "PBEsol": -0.41}, {"member": "bare Co(0001)", "note": "1s of N in aniline, bonded to 2 H and C, and to Co of the surface; counted from free aniline's N bonded to 2 H and C; its sort is unchecked against measurements", "r²SCAN": 0.15, "RPBE": -0.05, "PBEsol": 0.18}, {"member": "bare Cu(111)", "note": "1s of N in aniline, bonded to 2 H and C, and to Cu of the surface; counted from free aniline's N bonded to 2 H and C; its sort is unchecked against measurements", "r²SCAN": -0.18, "RPBE": -0.39, "PBEsol": -0.21}, {"member": "bare Mo(110)", "note": "1s of N in aniline, bonded to 2 H and C, and to Mo of the surface; counted from free aniline's N bonded to 2 H and C; its sort is unchecked against measurements", "r²SCAN": -0.12, "RPBE": -0.27, "PBEsol": -0.05}, {"member": "bare Ru(0001)", "note": "1s of N in aniline, bonded to 2 H and C, and to Ru of the surface; counted from free aniline's N bonded to 2 H and C; its sort is unchecked against measurements", "r²SCAN": 0.32, "RPBE": 0.17, "PBEsol": 0.39}, {"member": "bare Rh(111)", "note": "1s of N in aniline, bonded to 2 H and C, and to Rh of the surface; counted from free aniline's N bonded to 2 H and C; its sort is unchecked against measurements", "r²SCAN": 0.14, "RPBE": 0.03, "PBEsol": 0.25}, {"member": "bare Pd(111)", "note": "1s of N in aniline, bonded to 2 H and C; counted from free aniline's N bonded to 2 H and C; its sort is unchecked against measurements", "r²SCAN": -0.89, "RPBE": -1.05, "PBEsol": -0.89}, {"member": "bare Ta(110)", "note": "1s of N in aniline, bonded to 2 H and C, and to Ta of the surface; counted from free aniline's N bonded to 2 H and C; its sort is unchecked against measurements", "r²SCAN": 0.41, "RPBE": 0.2, "PBEsol": 0.35}, {"member": "bare W(110)", "note": "1s of N in aniline, bonded to 2 H and C, and to W of the surface; counted from free aniline's N bonded to 2 H and C; its sort is unchecked against measurements", "r²SCAN": 0.17, "RPBE": 0.0, "PBEsol": 0.16}, {"member": "bare Ir(111)", "note": "1s of N in aniline, bonded to 2 H and C, and to Ir of the surface; counted from free aniline's N bonded to 2 H and C; its sort is unchecked against measurements", "r²SCAN": 0.6, "RPBE": 0.47, "PBEsol": 0.68}, {"member": "bare Pt(111)", "note": "1s of N in aniline, bonded to 2 H and C; counted from free aniline's N bonded to 2 H and C; its sort is unchecked against measurements", "r²SCAN": -0.16, "RPBE": -0.37, "PBEsol": -0.21}], "agreement": {"margin": 0.1, "all methods": {"on_each_member's_sign": {"agree": 7, "disagree": 0, "too_close_to_tell": 4}, "on_each_pair's_order": {"agree": 45, "disagree": 0, "too_close_to_tell": 10}}, "RPBE against r²SCAN": {"on_each_member's_sign": {"agree": 8, "disagree": 0, "too_close_to_tell": 3}, "on_each_pair's_order": {"agree": 46, "disagree": 0, "too_close_to_tell": 9}, "mean_difference": -0.166, "mean_absolute_difference_as_percent_of_the_mean_size": 52.6, "mean_absolute_difference_in_changes_between_members_as_percent_of_their_mean_size": 9.2}, "PBEsol against r²SCAN": {"on_each_member's_sign": {"agree": 10, "disagree": 0, "too_close_to_tell": 1}, "on_each_pair's_order": {"agree": 47, "disagree": 0, "too_close_to_tell": 8}, "mean_difference": 0.0127, "mean_absolute_difference_as_percent_of_the_mean_size": 16.7, "mean_absolute_difference_in_changes_between_members_as_percent_of_their_mean_size": 16.0}}}, {"quantity": "C 1s binding energy from the Fermi level, in eV", "methods_and_checks": ["Plane-wave PAW DFT in VASP 6.6.1, as the difference of total energies with and without a core hole, corrected on a surface for the hole's periodic images. Each functional takes the same structure, which r²SCAN+rVV10 in our DFT code relaxed, mostly from a learned potential's proposal. Each element's binding energies are tied to one measured line, so the functionals' agreement on their size shows little, and it's their changes between members that test them. The runs have a frozen core, and on our test molecules r²SCAN's 2p shifts of Al, Si, P and S were on average 6 to 7% larger than all-electron PySCF's, by up to 0.6 eV, and some metals' were off by as large a share or more. A small shift whose initial- and final-state parts nearly cancel can be off by a larger one. A member with unlike atoms of an element gives the sort that its note names. Unless the quantity names an element, that atom can be of another element from one member to the next, as the one that binds comes first. Outside metals each face has its own zero, its vacuum level, so a change of binding energy between faces includes that of their potentials, and spectra wouldn't show it as it stands. Members can differ in their site and coverage, and their own records have the known errors."], "members": [{"member": "bare Al(111)", "note": "1s of C in aniline, bonded to 2 C and N; its sort is unchecked against measurements", "r²SCAN": 286.12, "RPBE": 285.97, "PBEsol": 286.09}, {"member": "bare Co(0001)", "note": "1s of C in aniline, bonded to H and 2 C, and to Co of the surface; the mean of 3 at 284.47 and 1 at 284.76 in r²SCAN; its sort is unchecked against measurements", "r²SCAN": 284.54, "RPBE": 284.56, "PBEsol": 284.64}, {"member": "bare Cu(111)", "note": "1s of C in aniline, bonded to 2 C and N; its sort is unchecked against measurements", "r²SCAN": 285.81, "RPBE": 285.69, "PBEsol": 285.76}, {"member": "bare Mo(110)", "note": "1s of C in aniline, bonded to H and 2 C, and to 2 Mo of the surface; its sort is unchecked against measurements", "r²SCAN": 284.6, "RPBE": 284.62, "PBEsol": 284.73}, {"member": "bare Ru(0001)", "note": "1s of C in aniline, bonded to H and 2 C, and to Ru of the surface; its sort is unchecked against measurements", "r²SCAN": 284.55, "RPBE": 284.55, "PBEsol": 284.63}, {"member": "bare Rh(111)", "note": "1s of C in aniline, bonded to 2 C and N, and to Rh of the surface; its sort is unchecked against measurements", "r²SCAN": 285.71, "RPBE": 285.68, "PBEsol": 285.8}, {"member": "bare Pd(111)", "note": "1s of C in aniline, bonded to H and 2 C, and to Pd of the surface; its sort is unchecked against measurements", "r²SCAN": 284.31, "RPBE": 284.31, "PBEsol": 284.37}, {"member": "bare Ta(110)", "note": "1s of C in aniline, bonded to H and 2 C, and to 2 Ta of the surface; its sort is unchecked against measurements", "r²SCAN": 285.18, "RPBE": 285.15, "PBEsol": 285.25}, {"member": "bare W(110)", "note": "1s of C in aniline, bonded to H and 2 C, and to 2 W of the surface; its sort is unchecked against measurements", "r²SCAN": 284.59, "RPBE": 284.59, "PBEsol": 284.69}, {"member": "bare Ir(111)", "note": "1s of C in aniline, bonded to 2 C and N, and to Ir of the surface; its sort is unchecked against measurements", "r²SCAN": 285.75, "RPBE": 285.74, "PBEsol": 285.87}, {"member": "bare Pt(111)", "note": "1s of C in aniline, bonded to H and 2 C, and to Pt of the surface; its sort is unchecked against measurements", "r²SCAN": 284.45, "RPBE": 284.47, "PBEsol": 284.54}]}, {"quantity": "shift from free aniline's C bonded to N and 2 C, in eV", "methods_and_checks": ["Plane-wave PAW DFT in VASP 6.6.1, as the difference of total energies with and without a core hole, corrected on a surface for the hole's periodic images. Each functional takes the same structure, which r²SCAN+rVV10 in our DFT code relaxed, mostly from a learned potential's proposal. Each element's binding energies are tied to one measured line, so the functionals' agreement on their size shows little, and it's their changes between members that test them. The runs have a frozen core, and on our test molecules r²SCAN's 2p shifts of Al, Si, P and S were on average 6 to 7% larger than all-electron PySCF's, by up to 0.6 eV, and some metals' were off by as large a share or more. A small shift whose initial- and final-state parts nearly cancel can be off by a larger one. A member with unlike atoms of an element gives the sort that its note names. Unless the quantity names an element, that atom can be of another element from one member to the next, as the one that binds comes first. Outside metals each face has its own zero, its vacuum level, so a change of binding energy between faces includes that of their potentials, and spectra wouldn't show it as it stands. Members can differ in their site and coverage, and their own records have the known errors."], "members": [{"member": "bare Al(111)", "note": "1s of C in aniline, bonded to 2 C and N; counted from free aniline's C bonded to N and 2 C; its sort is unchecked against measurements", "r²SCAN": -1.15, "RPBE": -1.25, "PBEsol": -1.21}, {"member": "bare Co(0001)", "note": "1s of C in aniline, bonded to N and 2 C; counted from free aniline's C bonded to N and 2 C; its sort is unchecked against measurements", "r²SCAN": -0.42, "RPBE": -0.61, "PBEsol": -0.39}, {"member": "bare Cu(111)", "note": "1s of C in aniline, bonded to 2 C and N; counted from free aniline's C bonded to N and 2 C; its sort is unchecked against measurements", "r²SCAN": -0.68, "RPBE": -0.89, "PBEsol": -0.72}, {"member": "bare Mo(110)", "note": "1s of C in aniline, bonded to 2 C and N, and to Mo of the surface; counted from free aniline's C bonded to N and 2 C; its sort is unchecked against measurements", "r²SCAN": -0.87, "RPBE": -0.95, "PBEsol": -0.73}, {"member": "bare Ru(0001)", "note": "1s of C in aniline, bonded to N and 2 C; counted from free aniline's C bonded to N and 2 C; its sort is unchecked against measurements", "r²SCAN": -0.38, "RPBE": -0.49, "PBEsol": -0.25}, {"member": "bare Rh(111)", "note": "1s of C in aniline, bonded to 2 C and N, and to Rh of the surface; counted from free aniline's C bonded to N and 2 C; its sort is unchecked against measurements", "r²SCAN": -0.49, "RPBE": -0.54, "PBEsol": -0.31}, {"member": "bare Pd(111)", "note": "1s of C in aniline, bonded to N and 2 C, and to Pd of the surface; counted from free aniline's C bonded to N and 2 C; its sort is unchecked against measurements", "r²SCAN": -0.49, "RPBE": -0.61, "PBEsol": -0.39}, {"member": "bare Ta(110)", "note": "1s of C in aniline, bonded to 2 C and N, and to Ta of the surface; counted from free aniline's C bonded to N and 2 C; its sort is unchecked against measurements", "r²SCAN": -0.35, "RPBE": -0.54, "PBEsol": -0.4}, {"member": "bare W(110)", "note": "1s of C in aniline, bonded to 2 C and N, and to W of the surface; counted from free aniline's C bonded to N and 2 C; its sort is unchecked against measurements", "r²SCAN": -0.62, "RPBE": -0.73, "PBEsol": -0.56}, {"member": "bare Ir(111)", "note": "1s of C in aniline, bonded to 2 C and N, and to Ir of the surface; counted from free aniline's C bonded to N and 2 C; its sort is unchecked against measurements", "r²SCAN": -0.02, "RPBE": -0.1, "PBEsol": 0.11}, {"member": "bare Pt(111)", "note": "1s of C in aniline, bonded to N and 2 C, and to Pt of the surface; counted from free aniline's C bonded to N and 2 C; its sort is unchecked against measurements", "r²SCAN": -0.01, "RPBE": -0.19, "PBEsol": 0.03}], "agreement": {"margin": 0.1, "all methods": {"on_each_member's_sign": {"agree": 9, "disagree": 0, "too_close_to_tell": 2}, "on_each_pair's_order": {"agree": 43, "disagree": 0, "too_close_to_tell": 12}}, "RPBE against r²SCAN": {"on_each_member's_sign": {"agree": 9, "disagree": 0, "too_close_to_tell": 2}, "on_each_pair's_order": {"agree": 43, "disagree": 0, "too_close_to_tell": 12}, "mean_difference": -0.129, "mean_absolute_difference_as_percent_of_the_mean_size": 25.9, "mean_absolute_difference_in_changes_between_members_as_percent_of_their_mean_size": 16.4}, "PBEsol against r²SCAN": {"on_each_member's_sign": {"agree": 9, "disagree": 0, "too_close_to_tell": 2}, "on_each_pair's_order": {"agree": 43, "disagree": 0, "too_close_to_tell": 12}, "mean_difference": 0.06, "mean_absolute_difference_as_percent_of_the_mean_size": 17.5, "mean_absolute_difference_in_changes_between_members_as_percent_of_their_mean_size": 25.7}}}, {"quantity": "shift from free aniline's C bonded to H and 2 C, in eV", "methods_and_checks": ["Plane-wave PAW DFT in VASP 6.6.1, as the difference of total energies with and without a core hole, corrected on a surface for the hole's periodic images. Each functional takes the same structure, which r²SCAN+rVV10 in our DFT code relaxed, mostly from a learned potential's proposal. Each element's binding energies are tied to one measured line, so the functionals' agreement on their size shows little, and it's their changes between members that test them. The runs have a frozen core, and on our test molecules r²SCAN's 2p shifts of Al, Si, P and S were on average 6 to 7% larger than all-electron PySCF's, by up to 0.6 eV, and some metals' were off by as large a share or more. A small shift whose initial- and final-state parts nearly cancel can be off by a larger one. A member with unlike atoms of an element gives the sort that its note names. Unless the quantity names an element, that atom can be of another element from one member to the next, as the one that binds comes first. Outside metals each face has its own zero, its vacuum level, so a change of binding energy between faces includes that of their potentials, and spectra wouldn't show it as it stands. Members can differ in their site and coverage, and their own records have the known errors."], "members": [{"member": "bare Al(111)", "note": "1s of C in aniline, bonded to H and 2 C; counted from free aniline's C bonded to H and 2 C (the one at 290.08 eV in r²SCAN, 1.39 and 1.39 Å from its heavy neighbours); its sort is unchecked against measurements. Of its like atoms that share a line, only the one with the hole gives the shift. They differ in the gas, so a step to another member can include a change of atom.", "r²SCAN": -1.17, "RPBE": -1.26, "PBEsol": -1.22}, {"member": "bare Co(0001)", "note": "1s of C in aniline, bonded to H and 2 C, and to Co of the surface; the mean of 3 at -0.38 and 1 at -0.30 in r²SCAN; counted from free aniline's C bonded to H and 2 C (the one at 289.86 eV in r²SCAN, 1.39 and 1.40 Å from its heavy neighbours) and free aniline's C bonded to H and 2 C (the one at 290.07 eV in r²SCAN, 1.39 and 1.39 Å from its heavy neighbours); its sort is unchecked against measurements. Of its like atoms that share a line, only the one with the hole gives the shift. They differ in the gas, so a step to another member can include a change of atom.", "r²SCAN": -0.36, "RPBE": -0.48, "PBEsol": -0.26}, {"member": "bare Cu(111)", "note": "1s of C in aniline, bonded to H and 2 C; counted from free aniline's C bonded to H and 2 C (the one at 289.86 eV in r²SCAN, 1.39 and 1.40 Å from its heavy neighbours); its sort is unchecked against measurements. Of its like atoms that share a line, only the one with the hole gives the shift. They differ in the gas, so a step to another member can include a change of atom.", "r²SCAN": -0.4, "RPBE": -0.62, "PBEsol": -0.46}, {"member": "bare Mo(110)", "note": "1s of C in aniline, bonded to H and 2 C, and to 2 Mo of the surface; counted from free aniline's C bonded to H and 2 C (the one at 290.07 eV in r²SCAN, 1.39 and 1.39 Å from its heavy neighbours); its sort is unchecked against measurements", "r²SCAN": -0.84, "RPBE": -0.9, "PBEsol": -0.67}, {"member": "bare Ru(0001)", "note": "1s of C in aniline, bonded to H and 2 C, and to Ru of the surface; counted from free aniline's C bonded to H and 2 C (the one at 289.86 eV in r²SCAN, 1.39 and 1.40 Å from its heavy neighbours); its sort is unchecked against measurements. Of its like atoms that share a line, only the one with the hole gives the shift. They differ in the gas, so a step to another member can include a change of atom.", "r²SCAN": -0.26, "RPBE": -0.36, "PBEsol": -0.15}, {"member": "bare Rh(111)", "note": "1s of C in aniline, bonded to H and 2 C, and to Rh of the surface; counted from free aniline's C bonded to H and 2 C (the one at 289.69 eV in r²SCAN, 1.39 and 1.39 Å from its heavy neighbours); its sort is unchecked against measurements. Of its like atoms that share a line, only the one with the hole gives the shift. They differ in the gas, so a step to another member can include a change of atom.", "r²SCAN": -0.22, "RPBE": -0.29, "PBEsol": -0.07}, {"member": "bare Pd(111)", "note": "1s of C in aniline, bonded to H and 2 C, and to Pd of the surface; counted from free aniline's C bonded to H and 2 C (the one at 289.86 eV in r²SCAN, 1.39 and 1.40 Å from its heavy neighbours); its sort is unchecked against measurements. Of its like atoms that share a line, only the one with the hole gives the shift. They differ in the gas, so a step to another member can include a change of atom.", "r²SCAN": -0.27, "RPBE": -0.39, "PBEsol": -0.19}, {"member": "bare Ta(110)", "note": "1s of C in aniline, bonded to H and 2 C, and to 2 Ta of the surface; counted from free aniline's C bonded to H and 2 C (the one at 289.86 eV in r²SCAN, 1.39 and 1.40 Å from its heavy neighbours); its sort is unchecked against measurements. Of its like atoms that share a line, only the one with the hole gives the shift. They differ in the gas, so a step to another member can include a change of atom.", "r²SCAN": 0.2, "RPBE": 0.03, "PBEsol": 0.17}, {"member": "bare W(110)", "note": "1s of C in aniline, bonded to H and 2 C, and to 2 W of the surface; counted from free aniline's C bonded to H and 2 C (the mean of 2 such atoms, at 290.08 eV in r²SCAN); its sort is unchecked against measurements", "r²SCAN": -0.57, "RPBE": -0.69, "PBEsol": -0.53}, {"member": "bare Ir(111)", "note": "1s of C in aniline, bonded to H and 2 C, and to Ir of the surface; counted from free aniline's C bonded to H and 2 C (the one at 290.08 eV in r²SCAN, 1.39 and 1.39 Å from its heavy neighbours); its sort is unchecked against measurements. Of its like atoms that share a line, only the one with the hole gives the shift. They differ in the gas, so a step to another member can include a change of atom.", "r²SCAN": -0.13, "RPBE": -0.2, "PBEsol": 0.01}, {"member": "bare Pt(111)", "note": "1s of C in aniline, bonded to H and 2 C, and to Pt of the surface; counted from free aniline's C bonded to H and 2 C (the one at 289.86 eV in r²SCAN, 1.39 and 1.40 Å from its heavy neighbours); its sort is unchecked against measurements. Of its like atoms that share a line, only the one with the hole gives the shift. They differ in the gas, so a step to another member can include a change of atom.", "r²SCAN": 0.37, "RPBE": 0.22, "PBEsol": 0.41}], "agreement": {"margin": 0.1, "all methods": {"on_each_member's_sign": {"agree": 8, "disagree": 0, "too_close_to_tell": 3}, "on_each_pair's_order": {"agree": 47, "disagree": 0, "too_close_to_tell": 8}}, "RPBE against r²SCAN": {"on_each_member's_sign": {"agree": 10, "disagree": 0, "too_close_to_tell": 1}, "on_each_pair's_order": {"agree": 47, "disagree": 0, "too_close_to_tell": 8}, "mean_difference": -0.117, "mean_absolute_difference_as_percent_of_the_mean_size": 26.9, "mean_absolute_difference_in_changes_between_members_as_percent_of_their_mean_size": 11.1}, "PBEsol against r²SCAN": {"on_each_member's_sign": {"agree": 9, "disagree": 0, "too_close_to_tell": 2}, "on_each_pair's_order": {"agree": 47, "disagree": 0, "too_close_to_tell": 8}, "mean_difference": 0.0627, "mean_absolute_difference_as_percent_of_the_mean_size": 20.3, "mean_absolute_difference_in_changes_between_members_as_percent_of_their_mean_size": 19.5}}}, {"quantity": "shift from the substrate's own line, of a surface atom that the species has changed, in eV", "methods_and_checks": ["Plane-wave PAW DFT in VASP 6.6.1, as the difference of total energies with and without a core hole, corrected on a surface for the hole's periodic images. Each functional takes the same structure, which r²SCAN+rVV10 in our DFT code relaxed, mostly from a learned potential's proposal. Each element's binding energies are tied to one measured line, so the functionals' agreement on their size shows little, and it's their changes between members that test them. The runs have a frozen core, and on our test molecules r²SCAN's 2p shifts of Al, Si, P and S were on average 6 to 7% larger than all-electron PySCF's, by up to 0.6 eV, and some metals' were off by as large a share or more. A small shift whose initial- and final-state parts nearly cancel can be off by a larger one. A member with unlike atoms of an element gives the sort that its note names. Unless the quantity names an element, that atom can be of another element from one member to the next, as the one that binds comes first. Outside metals each face has its own zero, its vacuum level, so a change of binding energy between faces includes that of their potentials, and spectra wouldn't show it as it stands. Members can differ in their site and coverage, and their own records have the known errors."], "members": [{"member": "bare Al(111)", "note": "2p3/2 of surface Al bonded to 9 Al, and to N of the species; its sort is unchecked against measurements", "r²SCAN": 0.42, "RPBE": 0.44, "PBEsol": 0.43}, {"member": "bare Co(0001)", "note": "2p3/2 of surface Co bonded to 9 Co, and to C of the species; its own record has a doubt; its sort is unchecked against measurements", "r²SCAN": -0.07, "RPBE": -0.13, "PBEsol": -0.14}, {"member": "bare Cu(111)", "note": "2p3/2 of surface Cu bonded to 9 Cu, and to N of the species; its sort is unchecked against measurements", "r²SCAN": -0.26, "RPBE": -0.26, "PBEsol": -0.26}, {"member": "bare Mo(110)", "note": "3d5/2 of surface Mo bonded to 10 Mo, and to 3 C of the species; its sort is unchecked against measurements", "r²SCAN": -0.15, "RPBE": -0.16, "PBEsol": -0.16}, {"member": "bare Ru(0001)", "note": "3d5/2 of surface Ru bonded to 9 Ru, and to C of the species; its sort is unchecked against measurements", "r²SCAN": -0.27, "RPBE": -0.24, "PBEsol": -0.23}, {"member": "bare Rh(111)", "note": "3d5/2 of surface Rh bonded to 9 Rh, and to C of the species; its sort is unchecked against measurements", "r²SCAN": -0.37, "RPBE": -0.38, "PBEsol": -0.38}, {"member": "bare Pd(111)", "note": "3d5/2 of surface Pd bonded to 9 Pd, and to C of the species; its sort is unchecked against measurements", "r²SCAN": 0.4, "RPBE": 0.34, "PBEsol": 0.31}, {"member": "bare Ta(110)", "note": "4f7/2 of surface Ta bonded to 10 Ta, and to N of the species; its sort is unchecked against measurements", "r²SCAN": 0.62, "RPBE": 0.58, "PBEsol": 0.58}, {"member": "bare W(110)", "note": "4f7/2 of surface W bonded to 10 W, and to 3 C of the species; its sort is unchecked against measurements", "r²SCAN": -0.19, "RPBE": -0.18, "PBEsol": -0.17}, {"member": "bare Ir(111)", "note": "4f7/2 of surface Ir bonded to 9 Ir, and to 2 C of the species; its sort is unchecked against measurements", "r²SCAN": -0.16, "RPBE": -0.15, "PBEsol": -0.16}, {"member": "bare Pt(111)", "note": "4f7/2 of surface Pt bonded to 9 Pt, and to 2 C of the species; its sort is unchecked against measurements", "r²SCAN": 0.48, "RPBE": 0.42, "PBEsol": 0.4}], "agreement": {"margin": 0.1, "all methods": {"on_each_member's_sign": {"agree": 10, "disagree": 0, "too_close_to_tell": 1}, "on_each_pair's_order": {"agree": 37, "disagree": 0, "too_close_to_tell": 18}}, "RPBE against r²SCAN": {"on_each_member's_sign": {"agree": 10, "disagree": 0, "too_close_to_tell": 1}, "on_each_pair's_order": {"agree": 38, "disagree": 0, "too_close_to_tell": 17}, "mean_difference": -0.0155, "mean_absolute_difference_as_percent_of_the_mean_size": 9.1, "mean_absolute_difference_in_changes_between_members_as_percent_of_their_mean_size": 9.7}, "PBEsol against r²SCAN": {"on_each_member's_sign": {"agree": 10, "disagree": 0, "too_close_to_tell": 1}, "on_each_pair's_order": {"agree": 37, "disagree": 0, "too_close_to_tell": 18}, "mean_difference": -0.0209, "mean_absolute_difference_as_percent_of_the_mean_size": 10.9, "mean_absolute_difference_in_changes_between_members_as_percent_of_their_mean_size": 12.3}}}]}